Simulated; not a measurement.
{"formula": "La2CuGa", "space_group": "P4/mmm", "property": "electric field gradients and quadrupole couplings", "method": {"name": "r²SCAN", "program": "dft", "known_error": "In our tests on 74 crystals, none a known magnet or with a U, 83 quadrupole couplings lay typically 10% from the measured ones, but small ones can be far off, and in four salts with nearly degenerate d orbitals Fe's Mössbauer splittings were mostly 1.6 to 3 times too large."}, "notes": ["The gradients are for atoms at rest. Vzz is the tensor's principal value of largest size. A coupling is the size of eQVzz/h, for the isotope's tabulated quadrupole moment Q (Stone, IAEA, INDC(NDS)-0833, 2021).", "The gradients are those of the magnetic state, whose order, uneven filling of the orbitals or slight distortion can give a site a gradient or an asymmetry that the structure's symmetry forbids. Where it makes a site's atoms differ, the largest is given. An NQR line leaves out the hyperfine field of that order, which would split it."], "caution": "Some of these results are doubtful; see the notes after them.", "structure": {"cell": {"a": 3.676, "c": 7.565}, "sites": [["La", "2g", 0, 0, 0.2436], ["Cu", "1c", 0.5, 0.5, 0], ["Ga", "1d", 0.5, 0.5, 0.5]], "relaxed_in": "r²SCAN", "starting_structure": "a calculated one from the Alexandria database"}, "values": {"sites": {"La": {"Vzz_1e21_V_per_m2": -2.43, "asymmetry": 0.0, "isotope": "139La", "quadrupole_coupling_size_MHz": 12.1, "highest_NQR_line_MHz": 2.6}, "Cu": {"Vzz_1e21_V_per_m2": -0.24, "asymmetry": 0.0, "Vzz_axis": "along c", "isotope": "63Cu", "quadrupole_coupling_size_MHz": 1.26, "highest_NQR_line_MHz": 0.629}, "Ga": {"Vzz_1e21_V_per_m2": -4.75, "asymmetry": 0.0, "isotope": "69Ga", "quadrupole_coupling_size_MHz": 19.7, "highest_NQR_line_MHz": 9.83}}}, "ground_state": {"method": "r²SCAN", "program": "dft", "energy_above_hull_meV_per_atom": 76, "magnetic_order": "ferromagnetic", "kind_of_order_is_decided_in_this_method": false}, "notes_on_the_results": {"notes": ["At Cu, a coarser mesh of k-points changes the gradient by 7%.", "By Löwdin's projections, Cu's d orbitals hold 9.72 electrons, and dxy + dx²−y² − (dxz + dyz)/2 − dz² is −0.02, with z along the axis of Vzz. These counts move charge from anions to cations, so they compare only between sites with like neighbours, and to about 0.03 electron. A positive imbalance makes Vzz more positive, but uneven p orbitals, which aren't counted, often outweigh it.", "At La and Ga, a coarser mesh of k-points may change the gradient by up to a quarter, or by 0.04 × 10²¹ V/m² where it is small.", "The remaining notes are on the crystal's structure and ground state.", "Another structure of this formula, one from Alexandria in space group Pmmn, lies 34 meV per atom below the crystal.", "DFT often gives a metal weak moments that the real one lacks, so this one's may not be real."]}, "run_times": {"this_property": ["r²SCAN single point with electric field gradients, 2 runs (4 atoms, spin-polarised): 89 s (3,872 k-points) and 1.9 min (9,680 k-points) on 16 vCPUs.", "r²SCAN single point (4 atoms, 1,944 k-points, spin-polarised): 3.2 min on 4 vCPUs (Intel Xeon).", "Together these used 67 vCPU-minutes."]}}